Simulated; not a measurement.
{"material": "amorphous As₂₆In₁₇Se₅₇", "nominal_atomic_percent": {"As": 26.0, "In": 17.0, "Se": 57.0}, "how_its_cells_were_made": "A learned potential (a NEP) cooled 6 melts of about 100 atoms (starting temperature 1200 K) at 0.7 K/ps, under 0.3 GPa, and another, PET-MAD, annealed them. VASP, in r²SCAN+rVV10 without spin, then relaxed each glass's atoms and volume at 0 K. The melts were cooled under a load, which was chosen to bring six trial glasses near their measured densities. So fast a quench leaves more disorder than a real glass has, and the composition may really crystallise or unmix.", "cell": "Number 2 of 6. One cell's values scatter about the glass's.", "atoms_in_the_cell": {"As": 27, "In": 17, "Se": 58}, "structure": {"method": "A learned potential's quench, last relaxed in r²SCAN+rVV10 by our DFT code.", "cubic_cell_side_angstrom": 14.238, "positions_angstrom": {"As": [[13.58, 5.77, 8.62], [0.2, 10.69, 2.02], [0.57, 0.74, 11.39], [7.65, 9.58, 11.32], [4.11, 3.83, 4.11], [9.4, 3.03, 10.41], [4.97, 3.24, 8.65], [2.43, 9.25, 0.75], [12.16, 2.25, 0.01], [0.36, 2.04, 6.39], [6.66, 3.39, 12.4], [1.34, 7.98, 12.19], [4.49, 5.44, 7.47], [7.1, 13.48, 0.36], [5.35, 7.53, 3.97], [1.11, 7.52, 8.51], [1.51, 3.48, 0.98], [5.08, 12.21, 10.5], [11.04, 9.98, 11.42], [5.67, 8.38, 10.35], [11.86, 8.7, 9.43], [11.61, 4.55, 13.56], [7.53, 11.8, 10.28], [0.18, 2.57, 13.27], [8.54, 4.92, 11.86], [12.56, 9.98, 5.11], [11.44, 9.76, 0.55]], "In": [[5.18, 5.45, 1.14], [7.55, 8.08, 0.18], [10.55, 13.63, 6.0], [4.5, 1.25, 1.18], [8.98, 2.34, 6.77], [7.74, 0.43, 3.55], [13.61, 11.89, 8.42], [11.81, 3.77, 4.79], [9.07, 7.99, 5.4], [5.52, 9.86, 6.93], [10.29, 5.63, 7.58], [12.21, 13.03, 12.81], [2.88, 13.02, 7.45], [2.65, 4.11, 11.42], [0.53, 12.99, 4.84], [7.11, 13.43, 6.88], [2.93, 10.17, 4.32]], "Se": [[10.2, 1.59, 4.45], [6.79, 7.46, 8.38], [12.95, 9.78, 12.9], [4.6, 12.03, 5.63], [14.17, 2.87, 4.23], [0.17, 4.59, 12.0], [8.13, 4.12, 8.6], [9.06, 5.44, 5.26], [14.2, 9.36, 9.67], [9.31, 0.16, 8.21], [5.88, 3.17, 2.52], [2.88, 1.38, 11.18], [5.38, 0.25, 13.19], [11.02, 5.41, 2.97], [2.25, 4.75, 6.94], [2.1, 1.44, 2.07], [2.63, 6.85, 10.32], [2.87, 9.78, 12.64], [5.87, 6.52, 13.13], [9.16, 8.07, 8.16], [1.44, 12.88, 9.65], [1.17, 11.04, 6.46], [7.73, 11.08, 8.02], [3.63, 8.23, 6.02], [0.71, 8.82, 3.36], [4.5, 9.33, 2.18], [10.09, 8.0, 13.78], [11.43, 11.16, 6.96], [1.99, 12.21, 2.68], [9.29, 4.44, 14.12], [4.25, 10.18, 9.38], [6.95, 9.34, 4.69], [5.79, 5.02, 5.46], [10.44, 11.91, 0.12], [0.54, 13.3, 13.11], [8.58, 12.45, 4.71], [5.25, 4.57, 10.68], [2.27, 0.69, 5.65], [3.55, 3.71, 13.95], [1.78, 7.03, 0.15], [7.66, 1.57, 11.22], [5.12, 13.91, 8.79], [12.68, 11.88, 3.52], [6.64, 10.31, 13.35], [11.58, 12.12, 10.34], [5.64, 13.3, 2.33], [11.31, 1.19, 12.3], [12.68, 5.52, 1.26], [7.26, 6.7, 2.38], [10.76, 9.1, 3.83], [6.55, 1.52, 5.68], [11.55, 3.32, 7.41], [12.07, 6.53, 10.4], [12.61, 6.87, 6.73], [13.15, 0.0, 6.66], [2.5, 2.98, 8.81], [3.22, 5.74, 2.94], [8.37, 1.14, 1.14]]}}, "density": {"method": "The volume that VASP's r²SCAN+rVV10 gave after the learned potential's quench.", "known_error": "It was about 4% under the measured density in 32 chalcogenide glasses and films.", "g_per_cm3": 4.92}, "thermal_conductivity": {"method": "Calculated by the harmonic theory of Allen and Feldman, in r²SCAN+rVV10 without spin, by our plane-wave PAW DFT code. That relaxed the cell's atoms again at its volume, to 0.003 eV/Å, and found its force constants by perturbation theory, at 300 eV and Γ. They were interpolated to 4×4×4 wavevectors, with the long-ranged forces of the Born charges. A mode's diffusivity sums its couplings to the others by the heat flux, and we gave that sum's delta function a Gaussian's standard deviation of 0.41 meV, which is four spacings of the lower half of the modes. The modes have Bose–Einstein statistics, and the structure is frozen at every temperature. Anharmonicity, the long free paths of sound waves, any electrons' heat and a film's interfaces are left out.", "known_error": "It usually reads low, and it failed its check on changes. For about 35 chalcogenide glasses and films at room temperature, it gave a median of about 0.75 of the measured value, and 0.6 to 1.15 for eight in ten. Most bulk selenides read about 0.7, as did Ge₂Sb₂Te₅, the best-measured film, while one laboratory's films and two Te-rich glasses mostly read high. It followed the changes among bulk Ge–Ga–Se glasses, but among like tellurides it did worse than assuming none. Other temperatures are unchecked, and many such glasses soften or crystallise below 600 K.", "at_300_k_w_per_m_k": 0.171, "along_x_y_and_z_at_300_k_w_per_m_k": [0.173, 0.165, 0.175], "by_temperature_w_per_m_k": {"100 K": 0.151, "150 K": 0.162, "200 K": 0.167, "250 K": 0.17, "300 K": 0.171, "400 K": 0.173, "500 K": 0.173, "600 K": 0.174}}, "dielectric_response": {"method": "Perturbation theory in r²SCAN+rVV10 by our DFT code, on one shifted k-point, with the ions' part from the harmonic modes at Γ. One soft mode can dominate that part in a cell.", "known_error": "These weren't checked against measurements, and defect levels in a quenched cell's gap can inflate them. In 99 chalcogenide cells the electronic constant was a median 6% above that of a method in VASP, and the static one 9%.", "electronic_dielectric_constant": 9.14, "static_dielectric_constant": 24.3, "mean_born_charges_e": {"As": 1.6, "In": 3.23, "Se": -1.69}}, "run_times": ["r²SCAN+rVV10 relaxation, perturbation theory with a field and Allen–Feldman sums in our DFT code (102 atoms): 1,034 s on 16 vCPUs (AMD EPYC)."]}